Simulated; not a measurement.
{"formula": "C12H12BN8Tl", "space_group": "P-1", "property": "surface energy and band edges", "of": {"face": "(0 0 1)", "termination": "H (out of NH), with half a plane of C2H2 at 0.98 Å, C at 1.46 Å, H at 1.71 Å, N (out of NH) at 2.08 Å and Tl at 2.27 Å beneath it as cut"}, "method": {"name": "r²SCAN+rVV10 on a slab, with HSE06 for the band edges that are marked so", "program": "dft", "known_error": "In our tests on ten faces, ionisation energies were on average 0.4 eV off in HSE06 and 0.8 in r²SCAN, and up to 1.1 and 1.7 too low (MgO), and seven faces' affinities 0.3 and 0.4 eV off on average, and up to 0.9 and 1.2; the surface energy is untested."}, "notes": ["Layers, chains or molecules can stay where the learned potential left them, with forces under the limit, so the outer atoms' moves are unsure.", "The cut isn't flat, but goes round some atoms.", "The cut breaks no bond between nearest neighbours.", "The slab is bare and stoichiometric. A learned potential (PET-OMat) chose its cut and starting positions, from which r²SCAN+rVV10 relaxed it, with its middle held. A reconstruction may have been missed.", "The remaining notes are on the crystal's structure and ground state.", "The gap in r²SCAN+rVV10 is typically 20 to 30% too narrow, by our tests.", "With spin–orbit coupling a gap in r²SCAN+rVV10 is usually too narrow, so it needn't be nearer the real one than the gap without."], "values": {"surface_energy_J_per_m2": 0.14, "ionisation_energy_eV": 5.49, "electron_affinity_eV": 1.05, "ionisation_energy_hse06_eV": 5.86, "electron_affinity_hse06_eV": 0.66, "gap_at_face_eV": 4.44, "tensile_surface_stress_averaged_over_directions_N_per_m": -0.1, "outer_atoms_move_out_from_slab_middle_A": {"H": -0.05}}, "structure": {"cell": {"a": 8.27, "b": 8.737, "c": 10.159, "alpha": 92.44, "beta": 100.66, "gamma": 104.99}, "sites": [["Tl", "2i", 0.0367, 0.3221, 0.1241], ["B", "2i", 0.3998, 0.2877, 0.7227], ["C", "2i", 0.1597, 0.6939, 0.3157], ["C", "2i", 0.1997, 0.0326, 0.7872], ["C", "2i", 0.2026, 0.3025, 0.4944], ["C", "2i", 0.2003, 0.0903, 0.3792], ["C", "2i", 0.2511, 0.4855, 0.8076], ["C", "2i", 0.2511, 0.0727, 1.0027], ["C", "2i", 0.3045, 0.0956, 0.5017], ["C", "2i", 0.3035, 0.7464, 0.1608], ["C", "2i", 0.3195, 0.6789, 0.3661], ["C", "2i", 0.3502, 0.2024, 0.9572], ["C", "2i", 0.3834, 0.7071, 0.7459], ["C", "2i", 0.4676, 0.5975, 0.7178], ["N", "2i", 0.1371, 0.2214, 0.3753], ["N", "2i", 0.1569, 0.967, 0.8949], ["N", "2i", 0.1503, 0.7368, 0.1864], ["N", "2i", 0.2476, 0.6356, 0.8025], ["N", "2i", 0.3056, 0.2319, 0.5759], ["N", "2i", 0.3168, 0.1761, 0.8189], ["N", "2i", 0.3824, 0.4554, 0.7581], ["N", "2i", 0.4121, 0.7129, 0.2664], ["H", "2i", 0.0535, 0.6806, 0.366], ["H", "2i", 0.1475, 0.9797, 0.6853], ["H", "2i", 0.1594, 0.3948, 0.8449], ["H", "2i", 0.1649, -0.0004, 0.2958], ["H", "2i", 0.1806, 0.4139, 0.5252], ["H", "2i", 0.2421, 0.0485, 0.1045], ["H", "2i", 0.3411, 0.7786, 0.0673], ["H", "2i", 0.3756, 0.0149, 0.5423], ["H", "2i", 0.3757, 0.6518, 0.4637], ["H", "2i", 0.4146, 0.8325, 0.7323], ["H", "2i", 0.4383, 0.3099, 1.0101], ["H", "2i", 0.42, 0.3915, 0.3246]], "relaxed_in": "r²SCAN+rVV10", "starting_structure": "a measured one from the Crystallography Open Database", "slab": {"atoms": 204, "thickness_A": 29.8, "surface_cell": {"a": 8.27, "b": 8.74, "gamma": 105.0}}}, "ground_state": {"method": "r²SCAN+rVV10", "program": "dft", "energy_above_hull_meV_per_atom": 178, "magnetic_order": "none"}, "notes_on_the_results": {"notes": ["The values leave out spin–orbit coupling, which takes the crystal's gap from 4.44 to 4.31 eV, and can move both band edges."]}, "run_times": {"this_property": ["The learned potential PET-OMat, first guess at the structure, which DFT may not use (68 atoms): 36 s on 4 vCPUs (Intel Xeon).", "The learned potential PET-OMat, screening and relaxations of candidate slabs, 6 runs: from 11 s (at most 128 atoms) to 34 min (at most 200 atoms, 10 faces) on 16 vCPUs (AMD EPYC), summing to 55 min.", "r²SCAN+rVV10 relaxation in a fixed cell, 8 runs (4 k-points, cell with vacuum): from 47 s (136 atoms, 8 steps) to 2.5 min (204 atoms, 17 steps) on 16 vCPUs, summing to 13 min.", "r²SCAN+rVV10 single point, 15 runs: from 10 s (68 atoms, 3×3×3 k-mesh) to 53 s (204 atoms, 9 k-points, cell with vacuum) on 16 vCPUs, summing to 6.9 min.", "r²SCAN+rVV10 single point with band energies, 6 runs: from 7 s (68 atoms, 12 k-points, bands at 1 k-point) to 2.0 min (204 atoms, 6 k-points, bands at 17 k-points, cell with vacuum) on 16 vCPUs, summing to 7.4 min.", "HSE06 single point with band energies (68 atoms, 12 k-points, bands at 3 k-points): 27 s on 32 vCPUs (AMD EPYC).", "HSE06 single point, 4 runs (136 atoms, 4 k-points, cell with vacuum): 1.9 to 3.0 min each on 16 vCPUs, summing to 10 min.", "Together these used 25 vCPU-hours.", "These runs were for 4 cuts of its faces together."]}}